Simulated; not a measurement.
{"formula": "Ti6Al2C", "space_group": "Fm-3m", "property": "phonon spectrum", "method": {"name": "harmonic phonons by finite displacements in r²SCAN", "program": "The DFT code for the forces and phonopy 4.13 for the interpolation, with our own scripts for the force constants and sums", "known_error": "In our tests on crystals that r²SCAN makes magnetic metals, the highest optical frequency at Γ, without any longitudinal shift, was typically 4% from the measured one and at worst 19% (12 crystals), but it gave a stable ferromagnet (hcp Co) a large imaginary mode in two programs."}, "notes": ["The force constants are from frozen waves at 3 distinct wavevectors, on a superlattice that is at least 11 Å across.", "The electrons are smeared by 0.15 eV, which weakens any anomaly that comes from the Fermi surface.", "The sums over the modes are given whether or not the crystal survives to each temperature, and leave out anharmonicity, thermal expansion, the electrons' part and the spins' part.", "The k-points can move a metal's low modes far: in our tests a denser mesh raised one by half in one metal, and made a large imaginary one real in another.", "The spectrum is that of this magnetic state, and weak moments that the real metal lacks could hide an instability.", "An instability that the Fermi surface causes between the calculated wavevectors could be missed, as could a weak one to a uniform strain.", "The Debye temperature is that of a Debye spectrum with the same mean frequency, and can lie far from the usual one, which rests on the sound waves.", "The dispersion's lines are in the reciprocal axes of the conventional cell, and run from Γ up to the wave that doubles the primitive cell. A point with * is interpolated, which is least sure for the lowest branches, and can make a real mode imaginary."], "caution": "The crystal's structure or ground state is in some doubt; see the notes after the results.", "values": {"has_imaginary_modes": false, "highest_frequency_cm-1": 608, "optical_frequencies_at_gamma_cm-1": [121, 121, 121, 154, 154, 154, 181, 181, 181, 220, 220, 239, 239, 239, 268, 268, 268, 273, 273, 273, 332, 608, 608, 608], "frequencies_at_zone_boundary_cm-1": {"L": [92, 92, 111, 111, 146, 148, 148, 153, 153, 180, 183, 196, 196, 208, 237, 267, 268, 268, 268, 268, 276, 281, 281, 325, 551, 604, 604], "X": [93, 115, 115, 146, 153, 153, 153, 169, 169, 181, 195, 208, 208, 221, 231, 231, 245, 261, 275, 275, 278, 278, 279, 307, 595, 599, 599]}, "dispersion_cm-1": {"(ζ, 0, 0)": {"ζ = 0": [0, 0, 0, 121, 121, 121, 154, 154, 154, 181, 181, 181, 220, 220, 239, 239, 239, 268, 268, 268, 273, 273, 273, 332, 608, 608, 608], "ζ = 1/2*": [74, 74, 122, 126, 133, 133, 151, 164, 164, 169, 197, 207, 207, 208, 228, 228, 251, 266, 268, 268, 277, 277, 280, 326, 594, 601, 601], "ζ = 1": [93, 115, 115, 146, 153, 153, 153, 169, 169, 181, 195, 208, 208, 221, 231, 231, 245, 261, 275, 275, 278, 278, 279, 307, 595, 599, 599]}, "(ζ, ζ, 0)": {"ζ = 0": [0, 0, 0, 121, 121, 121, 154, 154, 154, 181, 181, 181, 220, 220, 239, 239, 239, 268, 268, 268, 273, 273, 273, 332, 608, 608, 608], "ζ = 1/2*": [80, 110, 120, 124, 128, 147, 151, 154, 168, 177, 185, 196, 204, 216, 221, 253, 265, 266, 267, 272, 275, 276, 286, 324, 572, 595, 606], "ζ = 1": [93, 115, 115, 146, 153, 153, 153, 169, 169, 181, 195, 208, 208, 221, 231, 231, 245, 261, 275, 275, 278, 278, 279, 307, 595, 599, 599]}, "(ζ, ζ, ζ)": {"ζ = 0": [0, 0, 0, 121, 121, 121, 154, 154, 154, 181, 181, 181, 220, 220, 239, 239, 239, 268, 268, 268, 273, 273, 273, 332, 608, 608, 608], "ζ = 1/4*": [57, 57, 106, 122, 122, 147, 147, 158, 161, 168, 168, 207, 220, 220, 228, 245, 245, 265, 269, 269, 276, 277, 277, 329, 581, 606, 606], "ζ = 1/2": [92, 92, 111, 111, 146, 148, 148, 153, 153, 180, 183, 196, 196, 208, 237, 267, 268, 268, 268, 268, 276, 281, 281, 325, 551, 604, 604]}}, "density_of_states": {"bin_width_cm-1": 40, "percent_of_modes": [0, 2, 8, 19, 14, 13, 25, 5, 2, 0, 0, 0, 0, 0, 6, 5]}, "mean_frequency_cm-1": 246, "mean_frequency_by_element_cm-1": {"Ti": 194, "Al": 254, "C": 540}, "debye_temperature_of_the_mean_frequency_K": 472, "widest_gap_cm-1": 219, "branch_groups": [{"branches": 23, "range_cm-1": [0, 288], "kinetic_energy_percent": {"Ti": 72, "Al": 26}}, {"branches": 1, "range_cm-1": [307, 332], "kinetic_energy_percent": {"Ti": 98}}, {"branches": 3, "range_cm-1": [551, 608], "kinetic_energy_percent": {"C": 87, "Ti": 13}}], "zero_point_energy_meV_per_atom": 45.8, "vibrational_free_energy_meV_per_atom": {"50 K": 46, "100 K": 44, "200 K": 31, "298 K": 9, "600 K": -99, "1000 K": -300}, "vibrational_entropy_J_per_K_mol_atoms": {"50 K": 1.3, "100 K": 6.5, "200 K": 17.4, "298 K": 25.6, "600 K": 41.8, "1000 K": 54.3}, "isochoric_heat_capacity_J_per_K_mol_atoms": {"50 K": 3.8, "100 K": 11.7, "200 K": 19.2, "298 K": 21.8, "600 K": 24.0, "1000 K": 24.6}, "isochoric_specific_heat_at_298_K_J_per_g_K": 0.556, "mean_on_site_force_constant_N_per_m": {"Ti": 127, "Al": 107, "C": 220}, "rms_displacement_along_one_axis_at_298_K_Å": {"Ti": 0.083, "Al": 0.081, "C": 0.08}, "rms_displacement_along_one_axis_at_0_K_Å": {"Ti": 0.046, "Al": 0.052, "C": 0.057}}, "structure": {"cell": {"a": 8.228}, "sites": [["Ti", "24e", 0.2549, 0, 0], ["Al", "8c", 0.25, 0.25, 0.25], ["C", "4a", 0, 0, 0]], "relaxed_in": "r²SCAN", "starting_structure": "a calculated one from the Alexandria database"}, "ground_state": {"method": "r²SCAN", "program": "dft", "energy_above_hull_meV_per_atom": 48, "magnetic_order": "ferromagnetic"}, "notes_on_the_results": {"notes": ["The zone's boundary is listed only where a wave doubles the cell. The softest mode there has 88% of its kinetic energy on Ti, and moves the atoms mostly across the wavevector. C moves furthest.", "The forces are those of its calculated ferromagnetic order at 0 K.", "The remaining notes are on the crystal's structure and ground state.", "DFT often gives a metal weak moments that the real one lacks, so this one's may not be real."]}, "run_times": {"this_property": ["r²SCAN single point (9 atoms, 864 k-points, spin-polarised): 32 s on 4 vCPUs (Intel Xeon).", "r²SCAN single point, 11 runs (spin-polarised): from 48 s (9 atoms, 864 k-points) to 7.7 min (18 atoms, 432 k-points) on 16 vCPUs, summing to 42 min.", "phonopy, phonon spectrum and thermal properties from given force constants (9 atoms): 1 s on 4 vCPUs (AMD EPYC).", "phonopy, phonon density of states from given force constants (9 atoms): 1 s on 4 vCPUs (AMD EPYC).", "phonopy, phonon dispersion from given force constants (9 atoms): 1 s on 4 vCPUs (AMD EPYC).", "Together these used 11 vCPU-hours."]}}